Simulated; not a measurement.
{"formula": "NaScVF6", "space_group": "P4_2nm", "property": "effective masses", "method": {"name": "r²SCAN+U without spin–orbit coupling or phonons, as the bare bands' conductivity masses, averaged over each edge's carriers at 300 K", "program": "The DFT code and BoltzTraP2 26.3.1"}, "notes": ["A carrier's mass is the harmonic mean over directions.", "The distance to the next band is the least at one k-point, among the states within 0.1 eV of the edge.", "A density-of-states mass is that of one band with both spins which would hold as many carriers.", "The moments are held in their order, which a real crystal may have lost at 300 K. Another order, even of nearly the same energy, can halve or double a heavy mass.", "Values are capped at 50 mₑ. A heavier mass is only rough, and the interpolation's noise can make it far too light.", "These masses can depend strongly on the U, and with the same U two codes differed by a quarter in one of our tests. Real carriers in such a crystal may hop as small polarons, which are left out.", "The remaining notes are on the crystal's structure and ground state.", "In our tests on five chlorides and bromides, the gap in r²SCAN with a U was up to 1.5 eV too narrow. We have tested no fluoride, whose gap may be several eV too narrow.", "r²SCAN+U can choose the wrong magnetic order, or give one to a crystal that really has none."], "caution": "Some of these results are doubtful; see the notes after them.", "structure": {"cell": {"a": 4.915, "c": 9.778}, "sites": [["Na", "2a", 0, 0, 0], ["Sc", "2a", 0, 0, 0.3335], ["V", "2a", 0, 0, 0.6688], ["F", "4c", 0.1824, 0.1824, 0.4963], ["F", "4c", 0.201, 0.201, 0.1841], ["F", "4c", 0.2088, 0.2088, 0.8231]], "relaxed_in": "r²SCAN+U (U = 1 eV on V)", "starting_structure": "a calculated one from the Alexandria database"}, "values": {"electron_mass_mₑ": 9.9, "electron_masses_by_direction_mₑ": {"in the ab plane": 8.9, "along c": 13}, "electron_density_of_states_mass_mₑ": 4.0, "effective_density_of_conduction_states_at_300_K_per_cm3": 2e+20, "conduction_bottom_at": "Γ", "distance_to_the_next_conduction_band_of_its_spin_eV": 0.0, "distance_to_the_conduction_bottom_of_the_other_spin_eV": 0.09, "hole_mass_mₑ": "over 50", "hole_masses_by_direction_mₑ": {"in the ab plane": "over 50", "along c": "over 50"}, "hole_density_of_states_mass_mₑ": 28, "effective_density_of_valence_states_at_300_K_per_cm3": 3.8e+21, "valence_top_at": "Γ", "distance_to_the_next_valence_band_of_its_spin_eV": 0.0, "distance_to_the_valence_top_of_the_other_spin_eV": "over 3"}, "ground_state": {"method": "r²SCAN+U", "program": "dft", "energy_above_hull_meV_per_atom": 8, "magnetic_order": "ferromagnetic", "kind_of_order_is_decided_in_this_method": false}, "notes_on_the_results": {"notes": ["Holes, whose edge lies at Γ: 100 mₑ in the ab plane and 160 along c, with a harmonic mean of 110. Their density-of-states mass, that of one band with both spins which would hold as many carriers as all their valleys do, is 28.2 mₑ. At the edge's own wavevector, the next band of its spin lies 0.03 eV lower. Among the states within 0.1 eV of the edge, that vertical distance falls to zero. The other spin's edge lies about 4.92 eV lower.", "The remaining notes are on the crystal's structure and ground state.", "The magnetic order is undecided, since the lowest states are too close to rank with confidence.", "The gap depends on the order: in r²SCAN+U and on the same k-points, another state, with opposed spins and no net moment, has a gap that is 0.05 eV wider."], "on_the_method": {"known_error": "We have no test on magnets or on bands as narrow as its electrons' and holes', whose masses depend strongly on the functional and the U, and whose real carriers often hop as small polarons."}}, "run_times": {"this_property": ["r²SCAN+U single point with band energies, 5 runs (18 atoms, 192 k-points, spin-polarised): from 21 s (bands at 32 k-points) to 2.0 min (bands at 320 k-points) on 16 vCPUs (Intel Xeon), summing to 4.7 min.", "BoltzTraP2, band interpolation and Boltzmann transport (18 atoms, 18 bands, 72 irreducible k-points): 7 s on 4 vCPUs (AMD EPYC).", "Together these used 75 vCPU-minutes."]}}